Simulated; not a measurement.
{"formula": "Sc2Zr3Zn3", "space_group": "Immm", "property": "plasma frequency and Fermi velocity", "method": {"name": "r²SCAN", "program": "The DFT code and BoltzTraP2 26.3.1", "known_error": "In our tests on 28 metals, its plasma frequencies missed the measured ones by 13% in the median and were mostly too high, most of all in the magnets Fe and FeSn, at 1.7 and 2.6 times the measured."}, "notes": ["BoltzTraP2 interpolated the bands from 627 irreducible k-points. The sums over the Fermi surface are at 300 K, without spin–orbit coupling. The plasma frequency is Drude's, unscreened. All electrons are taken to have one mean free path λ, which isn't calculated. Correlations that make electrons heavier are left out."], "values": {"plasma_frequency_eV": 2.44, "rms_fermi_velocity_1e5_m_per_s": 2.52, "resistivity_times_mean_free_path_1e-16_ohm_m2": 22.4, "lowest_plasma_frequency_eV": 1.67, "highest_plasma_frequency_eV": 2.9, "resistivity_times_mean_free_path_along_best_axis_1e-16_ohm_m2": 16.5, "resistivity_times_mean_free_path_along_worst_axis_1e-16_ohm_m2": 41.9}, "structure": {"cell": {"a": 3.365, "b": 4.748, "c": 19.684}, "sites": [["Sc", "4i", 0, 0, 0.2329], ["Zr", "2a", 0, 0, 0], ["Zr", "4j", 0.5, 0, 0.3788], ["Zn", "2c", 0.5, 0.5, 0], ["Zn", "4j", 0.5, 0, 0.1182]], "relaxed_in": "r²SCAN", "starting_structure": "a calculated one from the Alexandria database"}, "ground_state": {"method": "r²SCAN", "program": "dft", "energy_above_hull_meV_per_atom": 57, "magnetic_order": "none"}, "notes_on_the_results": {"notes": ["The plasma frequency is 2.90 eV along b, 2.59 along a and 1.67 along c, with a root mean square of 2.44. On their own k-mesh, these sums have 0.70 states per eV and atom at the Fermi level.", "The resistivity times λ is 16.5 × 10⁻¹⁶ Ω m² along b, 20.2 along a and 41.9 along c, with a harmonic mean of 22.4."]}, "run_times": {"this_property": ["r²SCAN single point with band energies (8 atoms, 336 k-points, bands at 98 k-points): 21 s on 4 vCPUs (AMD EPYC).", "r²SCAN single point with band energies, 4 runs (8 atoms, 336 k-points): from 8 s to 16 s (both of those: bands at 320 k-points) on 16 vCPUs (AMD EPYC), summing to 44 s.", "BoltzTraP2, band interpolation and Boltzmann transport, 3 runs (8 atoms, 6 bands): from 3 s (98 irreducible k-points) to 5 s (627 irreducible k-points) on 4 vCPUs (AMD EPYC), summing to 12 s.", "Together these used 14 vCPU-minutes."]}}